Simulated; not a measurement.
{"formula": "Rb4Pa3PuS12", "space_group": "Im-3m", "property": "a calculation that gave no result", "of": {"calculation": "a fit to the energies of spin orders", "settings": {"transition": "Néel"}}, "method": {"name": "a fit to the energies of spin orders, for the crystal as relaxed in r²SCAN+rVV10", "program": "The DFT code for the ground state"}, "notes": ["The remaining notes are on the crystal's structure and ground state.", "Few compounds of Pa have been made, so a missing competing phase is likelier than usual.", "A partly filled 5f shell has several states in r²SCAN, and a calculation can end in one that is up to 0.1 eV per atom above the lowest, with another gap and another ranking of the magnetic orders.", "r²SCAN puts the filled 5f levels of plutonium too high and the empty ones too low, so the real gap may be much wider than r²SCAN's.", "r²SCAN+rVV10 can choose the wrong magnetic order, or give one to a crystal that really has none."], "caution": "The crystal's structure or ground state is in some doubt; see the notes after the results.", "structure": {"cell": {"a": 10.433}, "sites": [["Rb", "8c", 0.25, 0.25, 0.25], ["Pa", "6b", 0, 0.5, 0.5], ["Pu", "2a", 0, 0, 0], ["S", "12d", 0.25, 0, 0.5], ["S", "12e", 0.2491, 0, 0]], "relaxed_in": "r²SCAN+rVV10", "starting_structure": "a calculated one from the Alexandria database"}, "ground_state": {"method": "r²SCAN+rVV10", "program": "dft", "energy_above_hull_meV_per_atom": 56, "magnetic_order": "antiferromagnetic"}, "notes_on_the_results": {"notes": ["The script that sets up and analyses its runs stopped with an error, which tells nothing about the crystal or the program.", "The remaining notes are on the crystal's structure and ground state.", "The ground state's moments on plutonium are the spins alone, without the orbital moments that spin–orbit coupling brings. The real moments on plutonium, and their order, may be quite different, or they may vanish.", "The ground state's band edges weren't searched for again with spin–orbit coupling, so its gap with that may be too wide."]}, "run_times": {"this_calculation": ["r²SCAN+rVV10 single point, 4 runs (40 atoms, spin-polarised): from 32 s (3×3×3 k-mesh) to 1.8 min (18 k-points) on 16 vCPUs (AMD EPYC), summing to 4.8 min.", "UppASD, classical Heisenberg Monte Carlo temperature scan with the model's ground state, unfinished (2 spins and 8 couplings per cell, supercells of some thousands of spins): 29 s on 16 vCPUs (AMD EPYC).", "Together these used 85 vCPU-minutes."]}}